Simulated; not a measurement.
{"formula": "BaVAsO6", "space_group": "P312", "property": "effective masses", "method": {"name": "r²SCAN without spin–orbit coupling or phonons, as the bare bands' conductivity masses, averaged over each edge's carriers at 300 K", "program": "The DFT code and BoltzTraP2 26.3.1", "known_error": "In our tests against HSE06 with spin–orbit coupling, r²SCAN's mean masses were 8% off for the electrons of 12 semiconductors and 13% off for the holes of nine, which were mostly too light."}, "notes": ["A carrier's mass is the harmonic mean over directions.", "The distance to the next band is the least at one k-point, among the states within 0.1 eV of the edge.", "The remaining notes are on the crystal's structure and ground state.", "The gap in r²SCAN is typically 20 to 30% too narrow, by our tests."], "caution": "The crystal's structure or ground state is in some doubt; see the notes after the results.", "values": {"electron_mass_mₑ": 1.3, "electron_masses_by_direction_mₑ": {"in the ab plane": 0.91, "along c": 6.7}, "electron_density_of_states_mass_mₑ": 1.6, "effective_density_of_conduction_states_at_300_K_per_cm3": 5e+19, "conduction_bottom_at": "Γ", "distance_to_the_next_conduction_band_eV": 0.92, "hole_mass_mₑ": 2.5, "hole_masses_by_direction_mₑ": {"in the ab plane": 4.8, "along c": 1.3}, "hole_density_of_states_mass_mₑ": 3.2, "effective_density_of_valence_states_at_300_K_per_cm3": 1.4e+20, "valence_top_at": "Γ", "distance_to_the_next_valence_band_eV": 0.2}, "structure": {"cell": {"a": 4.983, "c": 5.75}, "sites": [["Ba", "1a", 0, 0, 0], ["V", "1d", "1/3", "2/3", 0.5], ["As", "1f", "2/3", "1/3", 0.5], ["O", "6l", 0.3991, 0.0058, 0.6829]], "relaxed_in": "r²SCAN", "starting_structure": "a calculated one from the Alexandria database"}, "ground_state": {"method": "r²SCAN", "program": "dft", "energy_above_hull_meV_per_atom": 83, "magnetic_order": "none"}, "notes_on_the_results": {"notes": ["The remaining notes are on the crystal's structure and ground state.", "The crystal lies 83 meV per atom above another structure of this formula, one from the Materials Project in space group P2_1/c."]}, "run_times": {"this_property": ["r²SCAN single point with band energies, 2 runs (9 atoms, 81 k-points): 16 s (bands at 69 k-points) and 29 s (bands at 79 k-points) on 4 vCPUs (Intel Xeon).", "r²SCAN single point with band energies, 3 runs (9 atoms, 81 k-points): from 7 s (bands at 211 k-points) to 10 s (bands at 320 k-points) on 16 vCPUs (AMD EPYC), summing to 25 s.", "BoltzTraP2, band interpolation and Boltzmann transport (9 atoms, 4 bands, 327 irreducible k-points): 7 s on 4 vCPUs (AMD EPYC).", "Together these used 10 vCPU-minutes."]}}